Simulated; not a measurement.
{"formula": "NbNi5", "space_group": "F-43m", "property": "magnetocrystalline anisotropy and orbital moments", "method": {"name": "r²SCAN with spin–orbit coupling, by second variation with a local stand-in for r²SCAN's exchange–correlation kernel in the spins' response", "program": "dft", "known_error": "We haven't tested its orbital moments against measurements."}, "notes": ["Orbital moments are means over a site's atoms, within atomic spheres, in second variation, and positive where parallel to the atom's spin.", "The finest k-mesh has 512 points, with 51 empty bands and a smearing of 0.1 eV.", "An element's sites are numbered as they come in the structure."], "caution": "The crystal's structure or ground state is in some doubt; see the notes after the results.", "structure": {"cell": {"a": 6.532}, "sites": [["Nb", "4a", 0, 0, 0], ["Ni", "4c", 0.25, 0.25, 0.25], ["Ni", "16e", 0.6243, 0.6243, 0.6243]], "relaxed_in": "r²SCAN", "starting_structure": "a calculated one from the Alexandria database"}, "values": {"anisotropy_constant_MJ_per_m3": null, "spin_magnetisation_T": 0.13, "orbital_moments_μB": {"spins along a": {"Ni1": 0.006, "Ni2": 0.009}}}, "ground_state": {"method": "r²SCAN", "program": "dft", "energy_above_hull_meV_per_atom": 11, "magnetic_order": "ferromagnetic", "kind_of_order_is_decided_in_this_method": false}, "notes_on_the_results": {"notes": ["Spin–orbit coupling is added to the collinear state by second variation. In r²SCAN the spin moments within atomic spheres are Nb −0.06, Ni1 0.06, Ni2 0.22 μB.", "The crystal and its order are cubic, so to second order in the coupling no direction is favoured. The fourth-order constant that is left isn't calculated. In a metal it is usually some hundredths of a MJ/m³, but can be much more where an atom has a large orbital moment.", "The remaining notes are on the crystal's structure and ground state.", "The magnetic order is undecided, since the lowest states are too close to rank with confidence. DFT often gives a metal weak moments that the real one lacks, so this one's may not be real."]}, "run_times": {"this_property": ["r²SCAN single point with force-theorem magnetic anisotropy (6 atoms, 8×8×8 k-mesh, spin-polarised): 40 s on 4 vCPUs (AMD EPYC)."]}}